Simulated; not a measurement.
{"material": "IrTe₂ on Ge(110)", "family": "metallic compounds on silicon and germanium", "design": {"semiconductor": "Ge", "face": "(110)", "contact": "IrTe2"}, "name": "IrTe₂ on Ge(110)", "semiconductor": "Ge", "semiconductor_face": "(110)", "contact": "IrTe2", "contact_structure": "relaxed from COD 9009106", "contact_space_group": "P-3m1", "spin": "none, so any magnetic order is left out", "terminating_element": null, "segregated_element": null, "method": "Periodic cells of alternating semiconductor and contact, each with two interfaces and its own orientation of the contact, which takes the strain. The learned potential PET-MAD chose each cell's endings and arrangement. Our DFT code then relaxed all but the semiconductor's middle in r²SCAN (PAW, 480 eV). A barrier joins r²SCAN's Fermi level to the bulk's HSE06 band edges through the electrostatic potential in that middle, with spin–orbit coupling in the valence edge. It and the interface energy are means of the cell's two interfaces. The interface energy is against the bulk semiconductor and the strained contact, whose strain energy is the learned potential's, at the chemical potentials given, which are in the middle of any range that is left free, and against the pure element for any added atoms. That with no reservoir has each cell at the potentials that favour it least, of those that the two crystals allow. A relaxation has settled once its forces are under 0.12 eV/Å and the next step promises under 0.03 eV, or once they are under 0.35 eV/Å and two steps have gained under 0.03 eV.", "check_against_measurements": {"summary": "This method failed its comparison with measurements on such contacts. Against published barriers of 12 compound contacts on Si and Ge, half of them sputtered nitrides and most with one reading, it was 0.30 eV off (root mean square). The difference between two contacts was 0.36 eV off, which is worse than the 0.26 eV of predicting none, and had the right sign in only 7 of 18 pairs that differ by 0.2 eV or more. Three of the nitrides, including the worst miss, had an amorphous layer at the interface, which the calculation lacks, but it fails without them too. SiGe and interface energies are unchecked. So these values are this method's, and aren't known to be a real contact's.", "properties": {}}, "known_limit": "In the comparison with measurements, six of the seven contacts on Ge whose electron barriers were calculated under 0.35 eV measure 0.49 to 0.60 eV. So a low calculated electron barrier on Ge, or a high one for holes, is probably not a real contact's.", "notes": ["with one cell, the barrier is that of the arrangement found, and another search could give a different one", "every interface is clean and at 0 K; the search lets the outer 3 to 4 Å of each crystal mix, which for a reactive metal can take up most or all of the contact, as that may be only 11 Å thick", "the search is short and can miss the lowest arrangement, and the barriers have no image lowering or band bending", "the k-mesh is shifted to leave out the zone's centre, so states at a band's very edge aren't sampled; a negative barrier means that the Fermi level lies in the band, and its size is rough", "VASP supplied the band edges' small steps from the k-mesh to the true extrema, and the spin–orbit shift"], "caution": "Some of these results are doubtful; see the notes after them.", "electron_barrier_eV": 0.71, "hole_barrier_eV": -0.06, "hse06_band_gap_eV": 0.65, "interface_energy_J_per_m2": 0.19, "interface_energy_with_no_reservoir_J_per_m2": 0.19, "values_are": "means over the cells", "cells_without_a_result": 0, "barrier_standard_error_eV": 0.14, "barrier_standard_error_is": "from the 0.14 eV by which such a contact's cells usually scatter", "chemical_potentials_against_the_elements_eV": {"Ge": 0.0, "Ir": -0.46, "Te": -0.23}, "cells": [{"contact_face": "(10-10)", "contact_strains_percent": [2.3, 1.4], "area_angstrom2": 45.6, "formula": "Ge56Ir8Te16", "electron_barrier_eV": 0.71, "hole_barrier_eV": -0.06, "interface_energy_J_per_m2": 0.19, "k_mesh": [4, 4, 1], "largest_force_eV_per_angstrom": 0.098, "relaxation_settled": true, "thickest_mixed_layer_angstrom": 0.0, "contact_atoms": 24, "contact_atoms_over_3.6_angstrom_from_the_semiconductors": 16, "structure_from_the_learned_potential": {"lattice_angstrom": [[4.013, 5.676, 0.0], [-4.013, 5.676, 0.0], [-2.044, -0.328, 41.613]], "species": ["Te", "Te", "Ir", "Ir", "Te", "Te", "Ge", "Ge", "Ge", "Ge", "Ge", "Ge", "Ge", "Ge", "Ge", "Ge", "Ge", "Ge", "Ge", "Ge", "Ge", "Ge", "Ge", "Ge", "Ge", "Ge", "Ge", "Ge", "Ge", "Ge", "Ge", "Ge", "Ge", "Ge", "Ge", "Ge", "Ge", "Ge", "Ge", "Ge", "Ge", "Ge", "Ge", "Ge", "Ge", "Ge", "Ge", "Ge", "Ge", "Ge", "Ge", "Ge", "Ge", "Ge", "Ge", "Ge", "Ge", "Ge", "Ge", "Ge", "Ge", "Ge", "Te", "Te", "Ir", "Ir", "Te", "Te", "Te", "Te", "Ir", "Ir", "Te", "Te", "Te", "Te", "Ir", "Ir", "Te", "Te"], "cartesian_positions_angstrom": [[0.007, 1.234, -17.671], [0.006, 6.912, -17.669], [2.012, 8.278, -16.543], [-2.004, 8.278, -16.543], [0.005, 9.852, -15.96], [0.005, 4.18, -15.958], [2.009, 7.16, -14.317], [-2.004, 7.16, -14.317], [0.002, 0.089, -13.862], [0.003, 5.766, -13.86], [2.011, 8.48, -12.166], [-2.002, 8.48, -12.166], [0.005, 9.901, -11.987], [0.005, 4.225, -11.986], [-2.004, 7.1, -10.097], [2.009, 7.1, -10.097], [0.002, 11.346, -10.012], [0.002, 5.67, -10.012], [2.009, 8.5, -8.054], [-2.005, 8.5, -8.054], [0.002, 4.25, -8.014], [0.003, 9.926, -8.014], [-2.007, 7.095, -6.02], [2.007, 7.095, -6.02], [-4.013, 5.676, -6.02], [0.0, 5.676, -6.02], [0.0, 9.932, -4.013], [0.0, 4.257, -4.013], [-2.007, 8.514, -4.013], [-2.007, 2.838, -4.013], [-2.007, 7.095, -2.007], [2.007, 7.095, -2.007], [-4.013, 5.676, -2.007], [0.0, 5.676, -2.007], [0.0, 9.932, 0.0], [0.0, 4.257, 0.0], [-2.007, 8.514, 0.0], [-2.007, 2.838, 0.0], [-2.007, 7.095, 2.007], [2.007, 7.095, 2.007], [-4.013, 5.676, 2.007], [0.0, 5.676, 2.007], [0.0, 9.932, 4.013], [0.0, 4.257, 4.013], [-2.007, 8.514, 4.013], [-2.007, 2.838, 4.013], [-2.007, 7.095, 6.02], [2.007, 7.095, 6.02], [-4.013, 5.676, 6.02], [0.0, 5.676, 6.02], [-0.0, 4.245, 8.004], [-0.0, 9.921, 8.004], [2.006, 8.491, 8.072], [-2.008, 8.491, 8.072], [-0.001, 11.371, 9.974], [-0.001, 5.695, 9.974], [-2.007, 7.118, 10.145], [2.006, 7.117, 10.145], [-0.001, 4.155, 11.847], [-0.001, 9.83, 11.847], [-2.009, 8.434, 12.3], [2.005, 8.434, 12.3], [0.0, 5.742, 13.946], [4.013, 5.742, 13.946], [-2.008, 7.318, 14.526], [2.005, 7.318, 14.526], [-0.001, 3.003, 15.652], [-0.001, 8.679, 15.652], [-2.002, 6.214, 17.076], [2.011, 6.214, 17.076], [0.006, 7.632, 18.127], [0.006, 1.956, 18.127], [-2.004, 3.363, 19.176], [2.01, 3.364, 19.175], [-0.028, 0.558, 20.418], [-0.028, 6.234, 20.417], [-2.035, 7.644, 21.467], [1.978, 7.644, 21.468], [-0.029, 9.053, 22.526], [-0.029, 3.377, 22.526]]}, "structure_relaxed_in_r2scan": {"lattice_angstrom": [[4.013, 5.676, 0.0], [-4.013, 5.676, 0.0], [-2.025, 0.033, 41.533]], "species": ["Te", "Te", "Ir", "Ir", "Te", "Te", "Ge", "Ge", "Ge", "Ge", "Ge", "Ge", "Ge", "Ge", "Ge", "Ge", "Ge", "Ge", "Ge", "Ge", "Ge", "Ge", "Ge", "Ge", "Ge", "Ge", "Ge", "Ge", "Ge", "Ge", "Ge", "Ge", "Ge", "Ge", "Ge", "Ge", "Ge", "Ge", "Ge", "Ge", "Ge", "Ge", "Ge", "Ge", "Ge", "Ge", "Ge", "Ge", "Ge", "Ge", "Ge", "Ge", "Ge", "Ge", "Ge", "Ge", "Ge", "Ge", "Ge", "Ge", "Ge", "Ge", "Te", "Te", "Ir", "Ir", "Te", "Te", "Te", "Te", "Ir", "Ir", "Te", "Te", "Te", "Te", "Ir", "Ir", "Te", "Te"], "cartesian_positions_angstrom": [[0.003, 1.209, -17.555], [0.003, 6.884, -17.555], [2.01, 8.3, -16.498], [-2.003, 8.3, -16.498], [0.003, 9.865, -15.896], [0.003, 4.189, -15.896], [2.009, 7.204, -14.25], [-2.004, 7.204, -14.25], [0.003, 0.15, -13.81], [0.003, 5.825, -13.81], [2.009, 8.497, -12.116], [-2.005, 8.497, -12.116], [0.002, 9.906, -11.959], [0.002, 4.231, -11.959], [-2.005, 7.105, -10.075], [2.008, 7.105, -10.075], [0.001, 11.355, -9.998], [0.001, 5.679, -9.998], [2.007, 8.503, -8.044], [-2.006, 8.503, -8.044], [0.001, 4.257, -8.012], [0.001, 9.932, -8.012], [-2.007, 7.095, -6.02], [2.007, 7.095, -6.02], [-4.013, 5.676, -6.02], [0.0, 5.676, -6.02], [0.0, 9.932, -4.013], [0.0, 4.257, -4.013], [-2.007, 8.514, -4.013], [-2.007, 2.838, -4.013], [-2.007, 7.095, -2.007], [2.007, 7.095, -2.007], [-4.013, 5.676, -2.007], [0.0, 5.676, -2.007], [0.0, 9.932, 0.0], [0.0, 4.257, 0.0], [-2.007, 8.514, 0.0], [-2.007, 2.838, 0.0], [-2.007, 7.095, 2.007], [2.007, 7.095, 2.007], [-4.013, 5.676, 2.007], [0.0, 5.676, 2.007], [0.0, 9.932, 4.013], [0.0, 4.257, 4.013], [-2.007, 8.514, 4.013], [-2.007, 2.838, 4.013], [-2.007, 7.095, 6.02], [2.007, 7.095, 6.02], [-4.013, 5.676, 6.02], [0.0, 5.676, 6.02], [-0.002, 4.234, 7.993], [-0.002, 9.91, 7.993], [2.004, 8.483, 8.062], [-2.009, 8.483, 8.062], [-0.005, 11.351, 9.954], [-0.005, 5.675, 9.954], [-2.011, 7.086, 10.107], [2.002, 7.086, 10.107], [-0.007, 4.074, 11.8], [-0.007, 9.75, 11.8], [-2.014, 8.371, 12.25], [2.0, 8.371, 12.25], [-0.009, 5.699, 13.881], [4.004, 5.699, 13.881], [-2.016, 7.258, 14.488], [1.997, 7.258, 14.488], [-0.01, 2.99, 15.57], [-0.01, 8.666, 15.57], [-2.019, 6.193, 17.043], [1.994, 6.193, 17.043], [-0.013, 7.639, 18.043], [-0.013, 1.964, 18.043], [-2.02, 3.356, 19.078], [1.994, 3.356, 19.077], [-0.014, 0.752, 20.442], [-0.014, 6.428, 20.442], [-2.022, 7.821, 21.469], [1.992, 7.821, 21.469], [-0.015, 9.304, 22.444], [-0.016, 3.629, 22.444]]}}], "notes_on_the_results": {"notes": ["at hole barriers under 0.02 eV the Fermi level is inside r²SCAN's own valence band, whose holes may hold the barrier up"]}, "run_times": ["structure search with the learned potential PET-MAD, 2 runs (80 to 111 atoms): 416 to 466 s each on 16 vCPUs (AMD EPYC).", "r²SCAN relaxation in our DFT code (80 atoms): 136 s on 16 vCPUs (AMD EPYC).", "r²SCAN single point in our DFT code (80 atoms): 274 s on 16 vCPUs (AMD EPYC)."]}